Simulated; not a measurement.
{"fragment": "SiBrI2", "formula": "SiBrI2", "face": "C54-TiSi₂(131)", "about": "Part of a network of reactions for the thermal atomic layer deposition of TiSi2 on itself. The slab was cut from the crystal at rev-vdW-DF2's lattice (a = 4.805, b = 8.267, c = 8.541 Å), and is 7.5 Å thick, with its lowest 50% of atoms held and Si and Ti outermost. In rev-vdW-DF2 its surface energy is 10% above that of the lowest face that was tried, (111), at chemical potentials midway between those of the film's equilibria with its two neighbouring solids. In rev-vdW-DF2's tests of this slab with Cl, CO and an adatom, a finer k-mesh than the energies' moved an energy of adsorption by up to 0.01 eV (0.8%), a wider cell (where the site was the same) by 0.008 eV (0.5%), and more held layers by 0.01 eV (0.7%), where the percentages are of those energies' mean size. By rev-vdW-DF2's static energies this ending would take up more Si even at the film's Si-poor limit, so a lone fragment here binds to a face that would probably be partly covered. The film is taken to be this form of the crystal, though it may grow in another, or be amorphous.", "method": "Plane-wave PAW DFT. rev-vdW-DF2 made the structures and vibrations, from starts that learned potentials proposed, and r²SCAN+rVV10, optB88-vdW and RPBE are single points on those structures. optB88-vdW is close kin to rev-vdW-DF2, so their agreement shows little, and RPBE has no dispersion, so it binds large fragments too weakly. A star marks what is adsorbed. Each fragment is alone in its cell on a clean face, where a film that grows is crowded and rough. Energies are electronic, with no zero-point energy unless they say so. The slab is Ti24Si48, with its lowest 36 atoms held, in a cell of 1.11 nm² by 25 Å, with a dipole correction. Its k-mesh is 2×2 shifted for structures and 3×3 shifted for energies, which are extrapolated from a Gaussian smearing of 0.2 eV. Each energy had a search for lower electronic states. rev-vdW-DF2's also tested for a magnet, and the other methods have spin only where it found one. Free molecules and solids were relaxed in rev-vdW-DF2 too, in cells and meshes of their own, and each method has one cutoff for them and the slab. Atoms count as bonded within 1.22 times the sum of their covalent radii plus 0.1 Å, and hollows of different stacking aren't told apart. Wavenumbers are with the slab held still, so by the reduced mass the stretch of a bond to one of its atoms is too low, by up to about half where that atom is much the lighter.", "search": "The learned potential PET-MAD relaxed 112 starts, which were made by docking it at random sites. It then tried 64 changes to the lowest. Another learned potential relaxed 144 more starts. DFT relaxed 6 of the proposed structures. Its state came from none of those searches' starts, but from a second search or a saddle's descent.", "known_errors": ["Against 9 binding energies of H, O and small molecules on Ru, Rh and Ir, derived from measurements, the mean absolute error was 0.33 eV (29% of the mean size) in rev-vdW-DF2, 0.49 (43%) in r²SCAN+rVV10, 0.33 (29%) in optB88-vdW and 0.29 (25%) in RPBE. In rev-vdW-DF2, all of them were too strong. RPBE's error is mostly that of NH₃ and two alkanes, which it binds too weakly or not at all. In rev-vdW-DF2, 7 differences between them of over 0.2 eV (0.61 on average) were 25% off, and 100% had the right sign. So rev-vdW-DF2 missed our pass mark (0.2 eV and 25%, with differences under 50% off and 85% right in sign). Trends between faces are barely tested. No measured case had a halogen, a precursor or a large ligand, or was on Mo or a compound.", "A random 75 early fragments were searched again, about three times as hard and from another seed. In rev-vdW-DF2 that found a state over 0.1 eV lower (3% of a mean formation energy) in 6 of them, by at most 0.8 eV. The larger ones among them had had about 50 to 65 starts on PET-MAD, where later ones have 112."], "first_starts_that_became_something_else_on_PET-MAD": {"SiI* + Br* + I*": 28, "Br* + 2 I* + Si*": 26, "SiBrI* + I*": 18, "SiBr* + 2 I*": 16, "others": 8}, "formation_energy_eV": {"reaction": "HBr(g) + SiH4(g) + 2 HI(g) → SiBrI2* + 3.5 H2(g)", "rev-vdW-DF2": -4.88, "r²SCAN+rVV10": -4.86, "optB88-vdW": -4.93, "RPBE": -3.35, "range": "1.58 eV, 35% of their mean size (0.07 eV without RPBE)", "signs": "agree"}, "in_rev-vdW-DF2": {"bonded": "Si to 1 Si and 2 Ti; I to 1 Ti (×2)", "bonds_to_the_slab_Å": {"Si2–Ti(s)": [2.53, 3.1], "Si2–Si(s)": [2.84], "I3–Ti(s)": [2.71], "I4–Ti(s)": [2.81]}, "own_bonds_Å": {"Br1–Si2": 2.27, "Si2–I3": 2.92, "Si2–I4": 2.77}, "bader_charge_e": -0.75, "bader_charges_e": {"Br1": -0.62, "Si2": 0.69, "I3": -0.42, "I4": -0.4}, "work_function_eV": {"clean": 4.38, "with_it": 4.81}, "d_band_centre_of_the_bonded_atoms_when_clean_eV": 1.04, "largest_move_of_a_slab_atom_Å": 0.13, "wavenumbers_cm-1": "28 32 36 55 61 73 93 98 111 160 208 388", "poses_and_their_eV_above_it_on_the_structures_mesh": [["Si to 1 Si and 2 Ti; I to 1 Ti (×2)", 0.0], ["Br to 1 Ti; Si to 1 Si and 2 Ti; I to 1 Ti", 0.02], ["Br to 1 Ti; Si to 1 Si; I to 1 Ti", 0.47]], "structure_Å": "Br1 0.00 0.00 3.64; Si2 -1.00 0.85 1.78; I3 -0.96 3.61 2.74; I4 -3.64 0.70 2.60; Ti(s) -0.13 0.47 -0.57; Ti(s) -1.00 3.41 0.03; Si(s) -2.19 -0.94 -0.08; Ti(s) -4.65 0.21 0.03"}, "doubts": ["Some of these results are doubtful; see the notes after them."], "notes_on_the_results": {"doubts": ["In DFT 2 of its 6 starts didn't stay whole, and the lowest of those became SiBr* + 2 I*, so this minimum may be a high and short-lived one, whose energy is no guide to how strongly the face binds it."]}, "run_times": ["a search for a fragment's poses with the learned potential PET-MAD (76 atoms): 421 s on 16 vCPUs (Intel Xeon).", "relaxations with a learned potential, and not DFT (76 atoms): 20 s on one shared H100.", "rev-vdW-DF2 relaxation of a slab, 7 runs (72 to 76 atoms): 31 to 231 s each on 16 vCPUs (AMD EPYC, Intel Xeon).", "rev-vdW-DF2 single point on a slab, with a search for lower electronic states, 4 runs (72 to 76 atoms): 14 to 735 s each on 16 vCPUs (AMD EPYC, Intel Xeon).", "r²SCAN+rVV10 single point on a slab, with a search for lower electronic states, 2 runs (72 to 76 atoms): 104 to 128 s each on 16 vCPUs (AMD EPYC, Intel Xeon).", "optB88-vdW single point on a slab, with a search for lower electronic states, 2 runs (72 to 76 atoms): 31 to 116 s each on 16 vCPUs (AMD EPYC, Intel Xeon).", "RPBE single point on a slab, with a search for lower electronic states, 2 runs (72 to 76 atoms): 29 to 40 s each on 16 vCPUs (AMD EPYC, Intel Xeon).", "rev-vdW-DF2 force constants of an adsorbate by finite differences in the DFT code (76 atoms): 407 s on 16 vCPUs (Intel Xeon)."]}